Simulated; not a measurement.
{"formula": "WMo4Cr", "space_group": "P4/mmm", "property": "Bader charges", "method": {"name": "r²SCAN, with Bader's analysis of the density", "program": "our DFT code", "known_error": "In our tests on over 100 crystals, our DFT code's and VASP's mean charges of an element differed by 0.01 e in the median, and by about 0.3 e at most, in perchlorates, where our DFT code's match a calculation with all the electrons."}, "notes": ["Sites are numbered by element in the order of the structure's list, and are given only where an element's atoms differ by 0.05 e or more.", "A Bader charge is not an oxidation state: in a salt it's usually smaller, and in an alloy it also counts how the atoms share the space.", "Our own script averages the atoms' charges, and gives any maximum of the density on a bond between two like atoms of a non-metal or metalloid to those atoms.", "Electrons between the atoms, as in an electride, count as an atom's unless the density has a maximum there.", "The values leave out spin–orbit coupling.", "The remaining notes are on the crystal's structure and ground state.", "r²SCAN puts the magnetic metals Cr, Fe and Co too low in energy beside many of their compounds, so one that has been made can seem unstable, most of all where that element is among its competing phases.", "r²SCAN can give a metal moments that are too large, or that the real one lacks, and can choose the wrong order."], "structure": {"cell": {"a": 3.116, "c": 9.319}, "sites": [["W", "1a", 0, 0, 0], ["Mo", "2g", 0, 0, 0.3399], ["Mo", "2h", 0.5, 0.5, 0.1712], ["Cr", "1d", 0.5, 0.5, 0.5]], "relaxed_in": "r²SCAN", "starting_structure": "a calculated one from the Alexandria database"}, "values": {"mean_charges_e": {"W": -0.08, "Mo": -0.03, "Cr": 0.21}, "charges_of_unlike_sites_e": {"Mo1": -0.08, "Mo2": 0.01}, "mean_basin_volumes_Å3": {"W": 16.3, "Mo": 15.6, "Cr": 11.9}}, "ground_state": {"method": "r²SCAN", "program": "our DFT code", "energy_above_hull_meV_per_atom": 88, "magnetic_order": "ferromagnetic"}, "run_times": {"this_property": ["Our DFT code, r²SCAN single point with Bader charges (6 atoms, 968 k-points, spin-polarised): 72 s on 4 vCPUs (AMD EPYC)."]}}